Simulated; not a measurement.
{"step": "SiBrI* → SiBr* + I*", "face": "C54-TiSi₂(111)", "about": "Part of a network of reactions for the thermal atomic layer deposition of TiSi2 on itself. The slab was cut from the crystal at rev-vdW-DF2's lattice (a = 4.805, b = 8.267, c = 8.541 Å), and is 6.9 Å thick, with its lowest 42% of atoms held and Si outermost. In rev-vdW-DF2 it had the lowest surface energy of 26 endings of 9 low-index faces that aren't polar, each in its smallest cell, at chemical potentials midway between those of the film's equilibria with its two neighbouring solids. In rev-vdW-DF2's tests of this slab with Cl, CO and an adatom, a finer k-mesh than the energies' moved an energy of adsorption by up to 0.01 eV (1.1%), a wider cell (where the site was the same) by 0.006 eV (0.5%), and more held layers by 0.04 eV (3.5%), where the percentages are of those energies' mean size. The film is taken to be this form of the crystal, though it may grow in another, or be amorphous.", "method": "Plane-wave PAW DFT in our DFT code. rev-vdW-DF2 made the structures and vibrations, from starts that learned potentials proposed, and r²SCAN+rVV10, optB88-vdW and RPBE are single points on those structures. optB88-vdW is close kin to rev-vdW-DF2, so their agreement shows little, and RPBE has no dispersion, so it binds large fragments too weakly. A star marks what is adsorbed. Each fragment is alone in its cell on a clean face, where a film that grows is crowded and rough. Energies are electronic, with no zero-point energy unless they say so. The slab is Ti24Si48, with its lowest 30 atoms held, in a cell of 1.36 nm² by 22.5 Å, with a dipole correction. Its k-mesh is 2×2 shifted for structures and 3×3 for energies, which are extrapolated from a Gaussian smearing of 0.2 eV. Each energy had a search for lower electronic states. rev-vdW-DF2's also tested for a magnet, and the other methods have spin only where it found one. Wavenumbers are with the slab held still, so by the reduced mass the stretch of a bond to one of its atoms is too low, by up to about half where that atom is much the lighter. Reactants and products are each at their lowest found, and apart, from runs that aren't among those timed here. Atoms count as bonded within 1.22 times the sum of their covalent radii plus 0.1 Å, and hollows of different stacking aren't told apart.", "search": "The learned potential PET-MAD began 18 scans and 40 guesses with the bonds half made, and refined the lowest, which it also tried at 24 other places. Another learned potential climbed from 32 copies of the lowest tops. A second search began from a low pose of SiBrI* that DFT had relaxed, and DFT also tried pulling that apart. DFT tried 7 of the lowest paths, and a lower one may exist. Moves between sites and conformers are taken to be faster than the step. One calculator jumped between all these structures, which is the likely cause of any warning on its trajectory's energy.", "known_errors": ["Against 15 barriers of small molecules on Ru, Rh, Ir and NiAl, derived from measurements (three are those of functionals that match molecular beams, one of them RPBE), the mean absolute error was 0.41 eV (46% of the mean size) in rev-vdW-DF2, 0.50 (55%) in r²SCAN+rVV10, 0.35 (39%) in optB88-vdW and 0.16 (18%) in RPBE. On average rev-vdW-DF2 put the 7 from the gas 0.56 eV (77%) too low, the 5 splittings on the surface 0.29 eV (31%) too low and the 3 recombinations 0.28 eV (22%) too high. In rev-vdW-DF2, 29 differences between them of over 0.2 eV (0.87 on average) were 58% off, and 86% had the right sign. So rev-vdW-DF2 missed our pass mark (0.2 eV and 25%, with differences under 50% off and 85% right in sign). RPBE met it. Trends between faces are barely tested. No measured case had a halogen, a precursor or a large ligand, or was on Mo or a silicide.", "A random 162 steps were searched again on PET-MAD alone, about three times as hard and from another seed. In rev-vdW-DF2 its top was over 0.1 eV lower (about 14% of a typical barrier) in 24, and that much higher in 11. Only 10 of the lower ones were converged saddles that lead to the products, and those were at most 0.5 eV lower.", "As a test of the program alone, VASP made r²SCAN+rVV10 single points on the same structures for 1099 steps of smaller fragments without spin. Its barriers differed from our DFT code's by a mean 0.004 eV (0.6% of their mean size), and by at most 0.03."], "outcome": "On the lowest proposed path DFT found no saddle, and its start relaxed straight to the products. The top is no stationary point: DFT relaxed it with its reacting coordinates held where PET-MAD's path was highest, and with springs on any other bond within the adsorbate that was about to part.", "top_above_the_reactants_eV": {"r²SCAN+rVV10": 0.26, "optB88-vdW": 0.23, "RPBE": 0.33}, "reaction_energy_eV": {"rev-vdW-DF2": -0.14, "r²SCAN+rVV10": -0.1, "optB88-vdW": -0.04, "RPBE": -0.05, "range": "0.10 eV, of values near zero (0.10 eV without RPBE)", "signs": "agree"}, "rates": {"about": "By transition-state theory, at kT/h over the highest in free energy of the top and the two sides, with no tunnelling, diffusion or count of equivalent paths. Where two fragments meet, a constant is per site, and is to be multiplied by both coverages. The adsorbate's atoms vibrate harmonically on a rigid slab, with imaginary modes and those under 50 cm⁻¹ raised to that, which understates the entropy of what is loosely bound.", "°C": [200, 300, 400], "forward": {"rev-vdW-DF2_zero_point_change_to_the_top_eV": -0.01, "rev-vdW-DF2_prefactor_over_the_top_at_300_°C_per_s": "2.6e+12", "log10_rate_constant_per_s": {"rev-vdW-DF2": [11.1, 11.4, 11.5], "r²SCAN+rVV10": [9.8, 10.3, 10.6], "optB88-vdW": [10.1, 10.5, 10.8], "RPBE": [9.0, 9.6, 10.1], "range": [2.1, 1.8, 1.4], "range_without_RPBE": [1.3, 1.1, 0.9]}}, "backward": {"rev-vdW-DF2_zero_point_change_to_the_top_eV": -0.01, "rev-vdW-DF2_prefactor_over_the_top_at_300_°C_per_s": "2.3e+12", "log10_rate_constant_per_s": {"rev-vdW-DF2": [9.6, 10.1, 10.4], "r²SCAN+rVV10": [8.7, 9.3, 9.8], "optB88-vdW": [9.6, 10.1, 10.4], "RPBE": [8.4, 9.1, 9.6], "range": [1.2, 1.0, 0.8], "range_without_RPBE": [0.9, 0.8, 0.6]}}}, "in_rev-vdW-DF2": {"apart": {"SiBrI*": "Si to 2 Si and 1 Ti", "I*": "I to 1 Si and 1 Ti", "SiBr*": "Si to 3 Si and 2 Ti"}, "along_the_path": {"top": {"eV_against_the_top_on_the_structures_mesh": 0.0, "parting_Si2–I3_Å": 2.89, "bonded": "Si to 3 Si and 2 Ti; I to 1 Ti"}, "after": {"eV_against_the_top_on_the_structures_mesh": -0.29, "parting_Si2–I3_Å": 4.46, "bonded": "Si to 3 Si and 2 Ti; I to 1 Si and 1 Ti"}}, "at_the_top": {"bonds_to_the_slab_Å": {"Si2–Si(s)": [2.42, 2.76, 2.88], "Si2–Ti(s)": [2.54, 3.04], "I3–Ti(s)": [3.0]}, "own_bonds_Å": {"Br1–Si2": 2.29, "Si2–I3": 2.89}, "bader_charge_e": -0.52, "bader_charges_e": {"Br1": -0.62, "Si2": 0.47, "I3": -0.37}, "work_function_eV": {"clean": 4.68, "with_it": 4.89}, "d_band_centre_of_the_bonded_atoms_when_clean_eV": 1.1, "largest_move_of_a_slab_atom_Å": 0.35, "wavenumbers_cm-1": "34 40 46 67 81 106 143 223 389", "structure_Å": "Br1 0.00 0.00 2.61; Si2 -0.95 -0.88 0.72; I3 -3.50 -1.51 1.93; Ti(s) -1.41 -0.29 -1.72; Ti(s) 1.55 -1.09 -1.00; Si(s) -2.38 -2.63 -0.86; Si(s) 0.44 1.25 -0.64; Si(s) 0.05 -3.00 0.11; Ti(s) -4.39 -1.09 -0.91"}}, "notes": ["Another path has a saddle in rev-vdW-DF2, at +0.32 eV from this top."], "run_times": ["a search for a fragment's poses with the learned potential PET-MAD (75 atoms): 261 s on 16 vCPUs (AMD EPYC).", "a search for a step's saddles with the learned potential PET-MAD, 2 runs (75 atoms): 506 to 609 s each on 16 vCPUs (Intel Xeon).", "rev-vdW-DF2 search for a saddle and its ends in our DFT code, with the learned potential PET-MAD choosing the steps, 4 runs (75 atoms): 329 to 2,357 s each on 16 vCPUs (AMD EPYC, Intel Xeon).", "rev-vdW-DF2 relaxation of a slab in our DFT code (72 atoms): 25 s on 16 vCPUs (AMD EPYC).", "rev-vdW-DF2 single point on a slab in our DFT code, with a search for lower electronic states, 3 runs (72 to 75 atoms): 15 to 327 s each on 16 vCPUs (AMD EPYC, Intel Xeon).", "r²SCAN+rVV10 single point on a slab in our DFT code, with a search for lower electronic states, 2 runs (72 to 75 atoms): 68 to 302 s each on 16 vCPUs (AMD EPYC, Intel Xeon).", "optB88-vdW single point on a slab in our DFT code, with a search for lower electronic states, 2 runs (72 to 75 atoms): 23 to 121 s each on 16 vCPUs (AMD EPYC, Intel Xeon).", "RPBE single point on a slab in our DFT code, with a search for lower electronic states, 2 runs (72 to 75 atoms): 31 to 54 s each on 16 vCPUs (AMD EPYC, Intel Xeon).", "searches for saddles and their ends with a learned potential, and not DFT (75 atoms): 20 s on one shared H100.", "rev-vdW-DF2 force constants of an adsorbate by finite differences in our DFT code (75 atoms): 415 s on 16 vCPUs (AMD EPYC)."]}